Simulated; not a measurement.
{"formula": "BaPt2SnBi", "space_group": "P2_1/m", "property": "Mössbauer parameters", "of": {"nucleus": "119Sn"}, "method": {"name": "r²SCAN+rVV10", "program": "dft", "known_error": "In our tests its isomer shifts missed 27 measured ones by 0.12 mm/s on average, and its splittings were typically a quarter off, and too large for tin(II)."}, "notes": ["The parameters are for atoms at rest. Velocities are for the γ ray of 23.87 keV. The splitting has the sign of eQVzz, for the excited level's tabulated quadrupole moment Q of −132 mb (Stone, IAEA, INDC(NDS)-0833, 2021).", "The isomer shift is against CaSnO₃ or SnO₂, from the density at the nucleus by a straight line that is fitted to the measured shifts of 27 sites. How well it ranks similar crystals hasn't been tested.", "Spin–orbit coupling is left out, which can move the gradients at and beside Pt, Sn and Bi. In our tests it moved some heavy elements' by next to nothing, and Bi's in Bi₂Se₃ by over half."], "values": {"sites": {"Sn": {"isomer_shift_mm_per_s": 1.77, "quadrupole_splitting_mm_per_s": 0.79, "Vzz_1e21_V_per_m2": -9.35, "asymmetry": 0.29, "Vzz_axis": "along c"}}}, "structure": {"cell": {"a": 4.844, "b": 4.77, "c": 10.774, "beta": 91.86}, "sites": [["Ba", "2e", 0.235, 0.25, 0.2476], ["Pt", "2e", 0.2591, 0.25, 0.6145], ["Pt", "2e", 0.821, 0.25, 0.0047], ["Sn", "2e", 0.7514, 0.25, 0.5005], ["Bi", "2e", 0.3035, 0.25, 0.8761]], "relaxed_in": "r²SCAN+rVV10", "starting_structure": "a calculated one from the Open Quantum Materials Database"}, "ground_state": {"method": "r²SCAN+rVV10", "program": "dft", "energy_above_hull_meV_per_atom": 11, "magnetic_order": "none"}, "notes_on_the_results": {"notes": ["By Löwdin's projections, Sn's valence shell holds 1.40 s and 2.68 p electrons, of which the p orbital along the axis of Vzz holds 1.00 electrons, and the two across it 0.84 each on average. These counts move charge from anions to cations, so they compare only between sites with like neighbours, and to about 0.03 electron. In our tests an imbalance of under 0.2 electron followed the gradient poorly. In a few test crystals an s electron was worth about +3.6 mm/s of shift, and a p electron −0.4.", "The remaining notes are on the crystal's structure and ground state.", "The crystal lies 11 meV per atom above another structure of this formula, one from OQMD in space group P2_1/m too but with its atoms arranged differently."]}, "run_times": {"this_property": ["r²SCAN+rVV10 single point with electric field gradients, 2 runs (10 atoms): 21 s (770 k-points) and 37 s (1,620 k-points) on 16 vCPUs (AMD EPYC).", "r²SCAN+rVV10 single point (10 atoms, 360 k-points): 29 s on 16 vCPUs (Intel Xeon).", "Together these used 23 vCPU-minutes."]}}